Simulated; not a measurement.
{"series": "dissociative adsorption, as the crystal changes (reaction: In(CH₃)₃(g) → In(CH₃)₂* + CH₃*; face: (110); cover of the other sites: H; site: two bonded surface atoms)", "what_changes": "the crystal", "about": "These values are gathered from the members' own records, and the series may have further members that aren't given here. A pair of members is compared in the methods that have both. The methods disagree on it if two put it in opposite orders, each by more than any stated margin, and it's otherwise too close to tell if one is within that margin. Signs are counted likewise. A percentage is null where the mean size is within the margin. Agreement between methods doesn't show that they're right.", "quantities": [{"quantity": "the adsorption energy, in eV", "methods_and_checks": ["Plane-wave PAW DFT on slabs in the DFT code, with no zero-point terms. A learned potential proposed the structures, r²SCAN+rVV10 converged them, and any other method is a single point on those. This sort of step missed our check against measurements. Against 3 measured activation energies of hydrides' and HCl's sticking on Si(001) and Ge(001), with zero-point terms added and the lowest of our mechanisms for each, r²SCAN+rVV10 was off by 0.33 eV on average (98% of their mean size), and too low in each. On the same structures the error was 0.26 eV (77%) in HSE06-D3(BJ), 0.21 eV (62%) in rev-vdW-DF2, 0.19 eV (57%) in RPBE. An apparent activation energy of sticking is only a rough measure of the saddle's energy from the gas. RPBE has no dispersion term, so can put a state that dispersion binds, as it does a large adsorbed molecule, far too high. The methods' agreement is therefore also counted without it. A value “on a cluster” is a hybrid's on the slab, corrected to the named method on a cluster that is cut from it, and so isn't independent of that hybrid's."], "members": [{"member": "Ge, at two bonded surface atoms (bare Ge and bare Ge)", "r²SCAN+rVV10": -0.73, "HSE06-D3(BJ)": -0.82, "rev-vdW-DF2": -0.57, "RPBE": 0.14, "ωB97M-V on a cluster": -0.79}, {"member": "Si, at two bonded surface atoms (bare Si and bare Si)", "r²SCAN+rVV10": -0.83, "CCSD(T) on a cluster": -0.83, "HSE06-D3(BJ)": -0.9, "rev-vdW-DF2": -0.74, "RPBE": 0.06, "ωB97M-V on a cluster": -0.87}], "agreement": {"margin": 0.03, "all methods but RPBE and ωB97M-V on a cluster and CCSD(T) on a cluster": {"on_each_member's_sign": {"agree": 2, "disagree": 0}, "on_each_pair's_order": {"agree": 1, "disagree": 0}}, "all methods": {"on_each_member's_sign": {"agree": 0, "disagree": 2}, "on_each_pair's_order": {"agree": 1, "disagree": 0}}, "HSE06-D3(BJ) against r²SCAN+rVV10": {"on_each_member's_sign": {"agree": 2, "disagree": 0}, "on_each_pair's_order": {"agree": 1, "disagree": 0}, "mean_difference": -0.08, "mean_absolute_difference_as_percent_of_the_mean_size": 10.3, "mean_absolute_difference_in_changes_between_members_as_percent_of_their_mean_size": 20.0}, "rev-vdW-DF2 against r²SCAN+rVV10": {"on_each_member's_sign": {"agree": 2, "disagree": 0}, "on_each_pair's_order": {"agree": 1, "disagree": 0}, "mean_difference": 0.125, "mean_absolute_difference_as_percent_of_the_mean_size": 16.0, "mean_absolute_difference_in_changes_between_members_as_percent_of_their_mean_size": 70.0}, "RPBE against r²SCAN+rVV10": {"on_each_member's_sign": {"agree": 0, "disagree": 2}, "on_each_pair's_order": {"agree": 1, "disagree": 0}, "mean_difference": 0.88, "mean_absolute_difference_as_percent_of_the_mean_size": 112.8, "mean_absolute_difference_in_changes_between_members_as_percent_of_their_mean_size": 20.0}, "ωB97M-V on a cluster against r²SCAN+rVV10": {"on_each_member's_sign": {"agree": 2, "disagree": 0}, "on_each_pair's_order": {"agree": 1, "disagree": 0}, "mean_difference": -0.05, "mean_absolute_difference_as_percent_of_the_mean_size": 6.4, "mean_absolute_difference_in_changes_between_members_as_percent_of_their_mean_size": 20.0}}}, {"quantity": "the reaction energy, in eV", "methods_and_checks": ["Plane-wave PAW DFT on slabs in the DFT code, with no zero-point terms. A learned potential proposed the structures, r²SCAN+rVV10 converged them, and any other method is a single point on those. This sort of step missed our check against measurements. Against 3 measured activation energies of hydrides' and HCl's sticking on Si(001) and Ge(001), with zero-point terms added and the lowest of our mechanisms for each, r²SCAN+rVV10 was off by 0.33 eV on average (98% of their mean size), and too low in each. On the same structures the error was 0.26 eV (77%) in HSE06-D3(BJ), 0.21 eV (62%) in rev-vdW-DF2, 0.19 eV (57%) in RPBE. An apparent activation energy of sticking is only a rough measure of the saddle's energy from the gas. RPBE has no dispersion term, so can put a state that dispersion binds, as it does a large adsorbed molecule, far too high. The methods' agreement is therefore also counted without it. A value “on a cluster” is a hybrid's on the slab, corrected to the named method on a cluster that is cut from it, and so isn't independent of that hybrid's."], "members": [{"member": "Ge, at two bonded surface atoms (bare Ge and bare Ge)", "r²SCAN+rVV10": -2.53, "HSE06-D3(BJ)": -2.68, "rev-vdW-DF2": -2.08, "RPBE": -1.19, "ωB97M-V on a cluster": -2.6}, {"member": "Si, at two bonded surface atoms (bare Si and bare Si)", "r²SCAN+rVV10": -3.27, "CCSD(T) on a cluster": -3.3, "HSE06-D3(BJ)": -3.38, "rev-vdW-DF2": -2.98, "RPBE": -2.04, "ωB97M-V on a cluster": -3.29}], "agreement": {"margin": 0.03, "all methods but RPBE and ωB97M-V on a cluster and CCSD(T) on a cluster": {"on_each_member's_sign": {"agree": 2, "disagree": 0}, "on_each_pair's_order": {"agree": 1, "disagree": 0}}, "all methods": {"on_each_member's_sign": {"agree": 2, "disagree": 0}, "on_each_pair's_order": {"agree": 1, "disagree": 0}}, "HSE06-D3(BJ) against r²SCAN+rVV10": {"on_each_member's_sign": {"agree": 2, "disagree": 0}, "on_each_pair's_order": {"agree": 1, "disagree": 0}, "mean_difference": -0.13, "mean_absolute_difference_as_percent_of_the_mean_size": 4.5, "mean_absolute_difference_in_changes_between_members_as_percent_of_their_mean_size": 5.4}, "rev-vdW-DF2 against r²SCAN+rVV10": {"on_each_member's_sign": {"agree": 2, "disagree": 0}, "on_each_pair's_order": {"agree": 1, "disagree": 0}, "mean_difference": 0.37, "mean_absolute_difference_as_percent_of_the_mean_size": 12.8, "mean_absolute_difference_in_changes_between_members_as_percent_of_their_mean_size": 21.6}, "RPBE against r²SCAN+rVV10": {"on_each_member's_sign": {"agree": 2, "disagree": 0}, "on_each_pair's_order": {"agree": 1, "disagree": 0}, "mean_difference": 1.28, "mean_absolute_difference_as_percent_of_the_mean_size": 44.3, "mean_absolute_difference_in_changes_between_members_as_percent_of_their_mean_size": 14.9}, "ωB97M-V on a cluster against r²SCAN+rVV10": {"on_each_member's_sign": {"agree": 2, "disagree": 0}, "on_each_pair's_order": {"agree": 1, "disagree": 0}, "mean_difference": -0.045, "mean_absolute_difference_as_percent_of_the_mean_size": 1.6, "mean_absolute_difference_in_changes_between_members_as_percent_of_their_mean_size": 6.8}}}]}